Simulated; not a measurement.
{"formula": "(NH4)2Zn5(HPO3)6·4H2O", "space_group": "P-1", "property": "electric field gradients and quadrupole couplings", "method": {"name": "r²SCAN+rVV10", "program": "dft", "known_error": "In our tests on 74 crystals, 83 quadrupole couplings of various elements lay typically 10% from the measured ones, and within 25% four times in five, though small ones can be far off."}, "notes": ["The gradients are for atoms at rest. Vzz is the tensor's principal value of largest size. A coupling is the size of eQVzz/h, for the isotope's tabulated quadrupole moment Q (Stone, IAEA, INDC(NDS)-0833, 2021). A site's number counts its element's sites in the structure's order.", "Our tests had no ²H, and no ¹⁴N in a molecule. Where water or a CH₃, NH₃ or NH₄ group turns, a measured coupling is an average, and can be far smaller.", "The remaining notes are on the crystal's structure and ground state.", "The gap in r²SCAN+rVV10 is typically 20 to 30% too narrow, by our tests."], "caution": "Some of these results are doubtful; see the notes after them.", "structure": {"cell": {"a": 7.159, "b": 9.654, "c": 10.064, "alpha": 63.96, "beta": 85.22, "gamma": 70.63}, "sites": [["N", "2i", 0.2607, 0.9716, 0.6485], ["H", "2i", 0.061, 0.2356, 0.7685], ["H", "2i", 0.1878, 0.7318, -0.0342], ["H", "2i", 0.1599, 0.9587, 0.728], ["H", "2i", 0.2451, 0.6982, 0.1238], ["H", "2i", 0.2235, 0.0943, 0.5762], ["H", "2i", 0.1997, 0.2085, 0.8915], ["H", "2i", 0.2512, 0.9096, 0.589], ["H", "2i", 0.4327, 0.8255, 0.2678], ["H", "2i", 0.4029, 0.9337, 0.6937], ["H", "2i", 0.4508, 0.477, 0.9084], ["H", "2i", 0.4457, 0.3396, 0.4384], ["Zn", "1a", 0, 0, 0], ["Zn", "2i", 0.1536, 0.6392, 0.5224], ["Zn", "2i", 0.1607, 0.2922, 0.1615], ["P", "2i", 0.2683, 0.9349, 0.2968], ["P", "2i", 0.256, 0.4163, 0.3651], ["P", "2i", 0.2733, 0.4901, 0.8487], ["O", "2i", 0.0993, 1.0014, 0.1808], ["O", "2i", 0.1264, 0.656, 0.8319], ["O", "2i", 0.1325, 0.3109, 0.462], ["O", "2i", 0.1811, 0.591, 0.3517], ["O", "2i", 0.1588, 0.1484, 0.8479], ["O", "2i", 0.2111, 0.8417, 0.4541], ["O", "2i", 0.2272, 0.7803, 0.0215], ["O", "2i", 0.209, 0.3453, 0.9554], ["O", "2i", 0.2717, 0.4241, 0.2105], ["O", "2i", 0.3137, 0.482, 0.7005], ["O", "2i", 0.3336, 0.0732, 0.292]], "relaxed_in": "r²SCAN+rVV10", "starting_structure": "a measured one from the Crystallography Open Database"}, "values": {"sites": {"N": {"Vzz_1e21_V_per_m2": 0.38, "asymmetry": 0.71, "Vzz_axis": "at 19° to the line to its nearest atom, an H", "isotope": "14N", "quadrupole_coupling_size_MHz": 0.189, "highest_NQR_line_MHz": 0.175}, "H1": {"Vzz_1e21_V_per_m2": 3.77, "asymmetry": 0.11, "isotope": "2H", "quadrupole_coupling_size_MHz": 0.261, "highest_NQR_line_MHz": 0.203}, "H2": {"Vzz_1e21_V_per_m2": 3.55, "asymmetry": 0.12, "isotope": "2H", "quadrupole_coupling_size_MHz": 0.246, "highest_NQR_line_MHz": 0.192}, "H3": {"Vzz_1e21_V_per_m2": 2.99, "asymmetry": 0.01, "isotope": "2H", "quadrupole_coupling_size_MHz": 0.207, "highest_NQR_line_MHz": 0.155}, "H4": {"Vzz_1e21_V_per_m2": 3.97, "asymmetry": 0.09, "isotope": "2H", "quadrupole_coupling_size_MHz": 0.274, "highest_NQR_line_MHz": 0.212}, "H5": {"Vzz_1e21_V_per_m2": 2.65, "asymmetry": 0.03, "isotope": "2H", "quadrupole_coupling_size_MHz": 0.183, "highest_NQR_line_MHz": 0.138}, "H6": {"Vzz_1e21_V_per_m2": 3.24, "asymmetry": 0.12, "isotope": "2H", "quadrupole_coupling_size_MHz": 0.224, "highest_NQR_line_MHz": 0.175}, "H7": {"Vzz_1e21_V_per_m2": 2.68, "asymmetry": 0.02, "isotope": "2H", "quadrupole_coupling_size_MHz": 0.185, "highest_NQR_line_MHz": 0.14}, "H8": {"Vzz_1e21_V_per_m2": 1.63, "asymmetry": 0.01, "isotope": "2H", "quadrupole_coupling_size_MHz": 0.113, "highest_NQR_line_MHz": 0.085}, "H9": {"Vzz_1e21_V_per_m2": 2.83, "asymmetry": 0.01, "isotope": "2H", "quadrupole_coupling_size_MHz": 0.196, "highest_NQR_line_MHz": 0.147}, "H10": {"Vzz_1e21_V_per_m2": 1.73, "asymmetry": 0.03, "isotope": "2H", "quadrupole_coupling_size_MHz": 0.119, "highest_NQR_line_MHz": 0.09}, "H11": {"Vzz_1e21_V_per_m2": 1.69, "asymmetry": 0.01, "isotope": "2H", "quadrupole_coupling_size_MHz": 0.117, "highest_NQR_line_MHz": 0.088}, "Zn1": {"Vzz_1e21_V_per_m2": 2.51, "asymmetry": 0.77, "isotope": "67Zn", "quadrupole_coupling_size_MHz": 7.4, "highest_NQR_line_MHz": 2.03}, "Zn2": {"Vzz_1e21_V_per_m2": 2.99, "asymmetry": 0.91, "isotope": "67Zn", "quadrupole_coupling_size_MHz": 8.82, "highest_NQR_line_MHz": 2.37}, "Zn3": {"Vzz_1e21_V_per_m2": -2.4, "asymmetry": 0.7, "isotope": "67Zn", "quadrupole_coupling_size_MHz": 7.07, "highest_NQR_line_MHz": 1.97}, "P1": {"Vzz_1e21_V_per_m2": -1.95, "asymmetry": 0.21}, "P2": {"Vzz_1e21_V_per_m2": -2.19, "asymmetry": 0.6}, "P3": {"Vzz_1e21_V_per_m2": -2.55, "asymmetry": 0.43}, "O1": {"Vzz_1e21_V_per_m2": 8.52, "asymmetry": 0.3, "isotope": "17O", "quadrupole_coupling_size_MHz": 5.27, "highest_NQR_line_MHz": 1.55}, "O2": {"Vzz_1e21_V_per_m2": 8.16, "asymmetry": 0.51, "isotope": "17O", "quadrupole_coupling_size_MHz": 5.05, "highest_NQR_line_MHz": 1.45}, "O3": {"Vzz_1e21_V_per_m2": 8.52, "asymmetry": 0.49, "isotope": "17O", "quadrupole_coupling_size_MHz": 5.27, "highest_NQR_line_MHz": 1.52}, "O4": {"Vzz_1e21_V_per_m2": 7.79, "asymmetry": 0.54, "isotope": "17O", "quadrupole_coupling_size_MHz": 4.82, "highest_NQR_line_MHz": 1.38}, "O5": {"Vzz_1e21_V_per_m2": -12.7, "asymmetry": 0.81, "isotope": "17O", "quadrupole_coupling_size_MHz": 7.88, "highest_NQR_line_MHz": 2.15}, "O6": {"Vzz_1e21_V_per_m2": 8.2, "asymmetry": 0.5, "isotope": "17O", "quadrupole_coupling_size_MHz": 5.08, "highest_NQR_line_MHz": 1.46}, "O7": {"Vzz_1e21_V_per_m2": -13.9, "asymmetry": 0.77, "isotope": "17O", "quadrupole_coupling_size_MHz": 8.61, "highest_NQR_line_MHz": 2.36}, "O8": {"Vzz_1e21_V_per_m2": 8.23, "asymmetry": 0.49, "isotope": "17O", "quadrupole_coupling_size_MHz": 5.09, "highest_NQR_line_MHz": 1.47}, "O9": {"Vzz_1e21_V_per_m2": 7.9, "asymmetry": 0.38, "isotope": "17O", "quadrupole_coupling_size_MHz": 4.89, "highest_NQR_line_MHz": 1.43}, "O10": {"Vzz_1e21_V_per_m2": 8.63, "asymmetry": 0.49, "isotope": "17O", "quadrupole_coupling_size_MHz": 5.34, "highest_NQR_line_MHz": 1.54}, "O11": {"Vzz_1e21_V_per_m2": 7.67, "asymmetry": 0.64, "isotope": "17O", "quadrupole_coupling_size_MHz": 4.75, "highest_NQR_line_MHz": 1.33}}}, "ground_state": {"method": "r²SCAN+rVV10", "program": "dft", "energy_above_hull_meV_per_atom": 14, "magnetic_order": "none"}, "notes_on_the_results": {"notes": ["By Löwdin's projections, N's p orbital along the axis of Vzz holds 1.40 electrons, and the two across it 1.42 each on average. These counts move charge from anions to cations, so they compare only between sites with like neighbours, and to about 0.03 electron. In our tests an imbalance of under 0.2 electron followed the gradient poorly.", "Where the asymmetry is near 1, Vzz's sign and axis say little."]}, "run_times": {"this_property": ["r²SCAN+rVV10 single point with electric field gradients (57 atoms, 80 k-points): 37 s on 16 vCPUs (AMD EPYC).", "r²SCAN+rVV10 single point (57 atoms, 80 k-points): 43 s on 16 vCPUs (AMD EPYC).", "Together these used 21 vCPU-minutes."]}}